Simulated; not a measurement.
{"formula": "Eu2IrGa3", "space_group": "P6_3/mmc", "property": "magnetic ground state among collinear orders", "method": {"name": "r²SCAN", "program": "dft", "known_error": "On compounds whose moments are Eu's in our tests, it told rightly whether a magnet has a net moment or is an antiferromagnet in 40 of 65, gave a net moment to 25 of the 51 antiferromagnets, and gave moments to all 6 that have no magnetic order. Its competing phases and elements may have used one too. Put on one zero, their energies agreed within 0.13 meV per atom in nine of ten, but about one magnetic run in fifty ended in another state."}, "notes": ["The moments are spins alone, and a site's is that within a sphere whose radius is about 0.4 of its atom's shortest bond.", "The values with spin–orbit coupling rest on a further run, with no atom moved and the spins started along c. All the others leave it out.", "r²SCAN puts Eu's filled 4f levels too high, which narrows the gap of a compound of divalent Eu or closes it, and its volume can be 5% too small.", "r²SCAN can choose the wrong magnetic order in a metal."], "caution": "Some of these results are doubtful; see the notes after them.", "structure": {"cell": {"a": 5.634, "c": 8.651}, "sites": [["Eu", "4f", "1/3", "2/3", 0.0526], ["Ir", "2a", 0, 0, 0], ["Ga", "6h", 0.8406, 0.6812, 0.25]], "relaxed_in": "r²SCAN", "starting_structure": "a measured one from the Crystallography Open Database"}, "values": {"magnetic_order": "antiferromagnetic", "kind_of_order_is_decided_in_this_method": false, "net_moment_μB_per_formula_unit": 0.0, "site_moments_μB": {"Eu": [6.78, -6.78]}, "with_spin_orbit": {"sizes_of_spin_moments_μB": {"Eu": 6.73}}, "without_it_on_the_same_k_points": {"sizes_of_spin_moments_μB": {"Eu": 6.78}}, "list_of_orders": [{"order": "the ground state's order (spins opposed in 2/3 of the Eu–Eu pairs at 3.37 Å and none at 3.42 Å)", "energy_meV_per_magnetic_atom": -2.7}, {"order": "spins opposed in none of the Eu–Eu pairs at 3.37 Å and all at 3.42 Å", "energy_meV_per_magnetic_atom": -0.7}, {"order": "parallel spins", "energy_meV_per_magnetic_atom": 0}, {"order": "spins opposed in 1/3 of the Eu–Eu pairs at 3.37 Å and none at 3.42 Å", "energy_meV_per_magnetic_atom": 2.0}, {"order": "spins opposed in all of the Eu–Eu pairs at 3.37 Å and none at 3.42 Å", "energy_meV_per_magnetic_atom": 9.6}]}, "ground_state": {"method": "r²SCAN", "program": "dft", "energy_above_hull_meV_per_atom": 0}, "notes_on_the_results": {"notes": ["By their coarse meshes of k-points, the list's energies can be several meV off.", "The magnetic order is undecided, since the lowest states are too close to rank with confidence. One of them has a net moment of 13.8 μB per formula unit, and the values are for another. Spins are opposed in 2/3 of the Eu–Eu pairs at 3.38 Å and in none at 3.41 Å. The spins form alternating (110) layers, 2.8 Å apart.", "This is the lowest state found from 11 collinear starts. The list's distances and energies, per Eu, are from rougher runs with fewer k-points, on the structure relaxed from parallel spins. With the two compared states relaxed and with the full k-points, this state lies 2.1 meV per Eu below parallel spins. The list leaves out further states, from +3.2 up.", "Spin–orbit coupling takes the ground state's density of states at the Fermi level from 0.81 to 0.99 per eV per atom. So large a change may come from a sharp peak, and is then unreliable."]}}